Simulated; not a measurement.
{"formula": "NaMnFe2(PO4)3", "space_group": "C2/c", "property": "infrared spectrum", "method": {"name": "r²SCAN+U (U = 1.7 eV on Mn and 2.5 eV on Fe), from the harmonic vibrations at Γ and the Born charges, with those charges from Berry phases, and with the electronic permittivity in HSE06", "program": "dft", "known_error": "In our tests of r²SCAN on 200 measured infrared and Raman lines of 41 crystals, half of the frequencies were within 1.6% and nine in ten within 7%, soft ones worst, but no intensity was compared with a measurement; none of those tests was on a magnet."}, "notes": ["In our tests HSE06's electronic permittivity was 5% below the measured one in MnO, and 7 to 25% below PBEsol+U's in four oxides.", "By symmetry, the optical modes are 26Ag + 28Bg, seen in Raman spectra alone; and 28Au + 29Bu, seen in infrared spectra alone.", "Only a few kinds of bond are examined in naming a mode's motion, so it may also stretch others.", "The magnetic order has less symmetry than the atoms, and the modes are averaged over its domains, so any splitting that it causes is left out.", "The lines are at their harmonic, transverse frequencies. Stability away from Γ wasn't calculated. Intensities are areas, averaged over directions and for a mole of the formula as it's written. A relative one has the largest as 100, and is null where symmetry forbids the line. Brackets give the direction of the field that is absorbed. Only the main shares of the kinetic energy are given.", "The remaining notes are on the crystal's structure and ground state.", "In our tests on oxides, the gap in r²SCAN with a U missed measured ones by 0.5 eV on average, and was about as often too wide as too narrow.", "r²SCAN+U can choose the wrong magnetic order, or give one to a crystal that really has none."], "caution": "Some of these results are doubtful; see the notes after them.", "structure": {"cell": {"a": 12.009, "b": 12.541, "c": 6.404, "beta": 114.04}, "sites": [["Na", "4a", 0, 0, 0], ["Mn", "4e", 0, 0.2402, 0.25], ["Fe", "8f", 0.2186, 0.3484, 0.1262], ["P", "4e", 0, 0.7848, 0.25], ["P", "8f", 0.2442, 0.391, 0.6305], ["O", "8f", 0.0469, 0.2852, 0.9674], ["O", "8f", 0.1004, 0.1403, 0.7442], ["O", "8f", 0.1203, 0.1035, 0.3151], ["O", "8f", 0.1732, 0.3356, 0.3965], ["O", "8f", 0.1913, 0.4977, 0.1247], ["O", "8f", 0.2255, 0.322, 0.8168]], "relaxed_in": "r²SCAN+U (U = 1.7 eV on Mn and 2.5 eV on Fe)", "starting_structure": "a calculated one from the Open Quantum Materials Database"}, "values": {"infrared_active_lines": 57, "strongest_line_cm-1": 925, "its_intensity_km_per_mol": 2771, "total_intensity_km_per_mol": 17140, "highest_polar_longitudinal_frequency_cm-1": 1182, "lines": [{"frequency_cm-1": 65, "symmetry": "Bu (⊥ b)", "relative_intensity": 2, "raman_active": false, "kinetic_energy": "Na 91%"}, {"frequency_cm-1": 108, "symmetry": "Au (∥ b)", "relative_intensity": 0, "raman_active": false, "kinetic_energy": "Na 90%"}, {"frequency_cm-1": 113, "symmetry": "Ag", "relative_intensity": null, "raman_active": true, "kinetic_energy": "O 43%, Fe 22%, Mn 19%"}, {"frequency_cm-1": 116, "symmetry": "Bg", "relative_intensity": null, "raman_active": true, "kinetic_energy": "Mn 57%, O 20%, Fe 15%"}, {"frequency_cm-1": 116, "symmetry": "Bu (⊥ b)", "relative_intensity": 0, "raman_active": false, "kinetic_energy": "Mn 46%, O 24%, Fe 19%"}, {"frequency_cm-1": 125, "symmetry": "Au (∥ b)", "relative_intensity": 0, "raman_active": false, "kinetic_energy": "Fe 43%, O 32%"}, {"frequency_cm-1": 126, "symmetry": "Bg", "relative_intensity": null, "raman_active": true, "kinetic_energy": "O 34%, Fe 33%, Mn 21%"}, {"frequency_cm-1": 128, "symmetry": "Ag", "relative_intensity": null, "raman_active": true, "kinetic_energy": "Fe 33%, Mn 31%, O 25%"}, {"frequency_cm-1": 133, "symmetry": "Au (∥ b)", "relative_intensity": 0, "raman_active": false, "kinetic_energy": "Mn 35%, O 30%, Fe 19%"}, {"frequency_cm-1": 137, "symmetry": "Bg", "relative_intensity": null, "raman_active": true, "kinetic_energy": "O 53%, Fe 26%"}, {"frequency_cm-1": 151, "symmetry": "Bg", "relative_intensity": null, "raman_active": true, "kinetic_energy": "O 58%, Mn 21%, P 17%"}, {"frequency_cm-1": 153, "symmetry": "Bu (⊥ b)", "relative_intensity": 1, "raman_active": false, "kinetic_energy": "O 52%, Na 21%, Mn 19%"}, {"frequency_cm-1": 160, "symmetry": "Au (∥ b)", "relative_intensity": 0, "raman_active": false, "kinetic_energy": "O 67%, P 16%"}, {"frequency_cm-1": 166, "symmetry": "Ag", "relative_intensity": null, "raman_active": true, "kinetic_energy": "O 60%, P 20%", "motion": "shifts PO₄ groups"}, {"frequency_cm-1": 176, "symmetry": "Bu (⊥ b)", "relative_intensity": 1, "raman_active": false, "kinetic_energy": "O 44%, Mn 23%"}, {"frequency_cm-1": 177, "symmetry": "Bg", "relative_intensity": null, "raman_active": true, "kinetic_energy": "O 56%, Fe 21%, P 15%"}, {"frequency_cm-1": 179, "symmetry": "Au (∥ b)", "relative_intensity": 0, "raman_active": false, "kinetic_energy": "O 72%, P 18%", "motion": "shifts PO₄ groups"}, {"frequency_cm-1": 184, "symmetry": "Ag", "relative_intensity": null, "raman_active": true, "kinetic_energy": "Fe 49%, O 33%"}, {"frequency_cm-1": 186, "symmetry": "Bg", "relative_intensity": null, "raman_active": true, "kinetic_energy": "O 45%, Fe 34%"}, {"frequency_cm-1": 193, "symmetry": "Au (∥ b)", "relative_intensity": 0, "raman_active": false, "kinetic_energy": "O 64%", "motion": "turns PO₄ groups"}, {"frequency_cm-1": 193, "symmetry": "Bg", "relative_intensity": null, "raman_active": true, "kinetic_energy": "O 59%, Fe 24%, P 16%"}, {"frequency_cm-1": 194, "symmetry": "Bu (⊥ b)", "relative_intensity": 2, "raman_active": false, "kinetic_energy": "Na 41%, O 36%"}, {"frequency_cm-1": 204, "symmetry": "Ag", "relative_intensity": null, "raman_active": true, "kinetic_energy": "O 74%, Fe 23%", "motion": "turns PO₄ groups"}, {"frequency_cm-1": 205, "symmetry": "Bu (⊥ b)", "relative_intensity": 1, "raman_active": false, "kinetic_energy": "O 58%, Fe 27%"}, {"frequency_cm-1": 207, "symmetry": "Bu (⊥ b)", "relative_intensity": 3, "raman_active": false, "kinetic_energy": "O 51%, Na 23%"}, {"frequency_cm-1": 213, "symmetry": "Au (∥ b)", "relative_intensity": 0, "raman_active": false, "kinetic_energy": "O 44%, Na 24%"}, {"frequency_cm-1": 222, "symmetry": "Bu (⊥ b)", "relative_intensity": 8, "raman_active": false, "kinetic_energy": "O 40%, Mn 26%"}, {"frequency_cm-1": 222, "symmetry": "Ag", "relative_intensity": null, "raman_active": true, "kinetic_energy": "O 45%, Fe 42%"}, {"frequency_cm-1": 225, "symmetry": "Bg", "relative_intensity": null, "raman_active": true, "kinetic_energy": "O 84%", "motion": "turns PO₄ groups"}, {"frequency_cm-1": 226, "symmetry": "Ag", "relative_intensity": null, "raman_active": true, "kinetic_energy": "O 61%, Mn 19%"}, {"frequency_cm-1": 230, "symmetry": "Bg", "relative_intensity": null, "raman_active": true, "kinetic_energy": "O 46%, Fe 26%, Mn 24%"}, {"frequency_cm-1": 232, "symmetry": "Bu (⊥ b)", "relative_intensity": 2, "raman_active": false, "kinetic_energy": "O 58%, P 18%, Fe 17%"}, {"frequency_cm-1": 235, "symmetry": "Bu (⊥ b)", "relative_intensity": 16, "raman_active": false, "kinetic_energy": "O 54%, Fe 33%"}, {"frequency_cm-1": 240, "symmetry": "Au (∥ b)", "relative_intensity": 0, "raman_active": false, "kinetic_energy": "O 43%, Fe 19%, Mn 17%"}, {"frequency_cm-1": 247, "symmetry": "Au (∥ b)", "relative_intensity": 11, "raman_active": false, "kinetic_energy": "O 46%, Na 24%, Mn 17%"}, {"frequency_cm-1": 250, "symmetry": "Ag", "relative_intensity": null, "raman_active": true, "kinetic_energy": "O 71%, P 22%"}, {"frequency_cm-1": 253, "symmetry": "Bu (⊥ b)", "relative_intensity": 7, "raman_active": false, "kinetic_energy": "O 46%, Na 44%"}, {"frequency_cm-1": 253, "symmetry": "Bg", "relative_intensity": null, "raman_active": true, "kinetic_energy": "O 68%"}, {"frequency_cm-1": 258, "symmetry": "Ag", "relative_intensity": null, "raman_active": true, "kinetic_energy": "O 47%, Fe 40%"}, {"frequency_cm-1": 260, "symmetry": "Au (∥ b)", "relative_intensity": 0, "raman_active": false, "kinetic_energy": "Na 69%, O 26%"}, {"frequency_cm-1": 272, "symmetry": "Bg", "relative_intensity": null, "raman_active": true, "kinetic_energy": "O 68%, P 16%, Fe 16%"}, {"frequency_cm-1": 275, "symmetry": "Ag", "relative_intensity": null, "raman_active": true, "kinetic_energy": "O 85%", "motion": "turns PO₄ groups"}, {"frequency_cm-1": 280, "symmetry": "Au (∥ b)", "relative_intensity": 2, "raman_active": false, "kinetic_energy": "O 67%, Fe 25%"}, {"frequency_cm-1": 283, "symmetry": "Bu (⊥ b)", "relative_intensity": 1, "raman_active": false, "kinetic_energy": "O 59%, Na 20%"}, {"frequency_cm-1": 299, "symmetry": "Au (∥ b)", "relative_intensity": 13, "raman_active": false, "kinetic_energy": "O 47%, Fe 35%, Na 17%"}, {"frequency_cm-1": 304, "symmetry": "Bu (⊥ b)", "relative_intensity": 14, "raman_active": false, "kinetic_energy": "O 61%"}, {"frequency_cm-1": 311, "symmetry": "Au (∥ b)", "relative_intensity": 26, "raman_active": false, "kinetic_energy": "O 48%, Fe 33%"}, {"frequency_cm-1": 313, "symmetry": "Bg", "relative_intensity": null, "raman_active": true, "kinetic_energy": "O 59%, Mn 26%"}, {"frequency_cm-1": 314, "symmetry": "Bu (⊥ b)", "relative_intensity": 14, "raman_active": false, "kinetic_energy": "O 67%, Fe 20%"}, {"frequency_cm-1": 337, "symmetry": "Bu (⊥ b)", "relative_intensity": 20, "raman_active": false, "kinetic_energy": "O 57%, Fe 27%", "motion": "stretches Fe–O"}, {"frequency_cm-1": 337, "symmetry": "Bg", "relative_intensity": null, "raman_active": true, "kinetic_energy": "O 68%, Fe 24%"}, {"frequency_cm-1": 340, "symmetry": "Ag", "relative_intensity": null, "raman_active": true, "kinetic_energy": "O 71%, Fe 21%", "motion": "stretches Fe–O"}, {"frequency_cm-1": 349, "symmetry": "Au (∥ b)", "relative_intensity": 1, "raman_active": false, "kinetic_energy": "O 65%, Fe 27%", "motion": "stretches Fe–O"}, {"frequency_cm-1": 355, "symmetry": "Bg", "relative_intensity": null, "raman_active": true, "kinetic_energy": "O 63%, P 19%, Fe 17%", "motion": "stretches Fe–O"}, {"frequency_cm-1": 365, "symmetry": "Ag", "relative_intensity": null, "raman_active": true, "kinetic_energy": "O 79%, Fe 17%", "motion": "turns PO₄ groups"}, {"frequency_cm-1": 390, "symmetry": "Bg", "relative_intensity": null, "raman_active": true, "kinetic_energy": "O 68%, Fe 22%", "motion": "stretches Fe–O"}, {"frequency_cm-1": 396, "symmetry": "Bu (⊥ b)", "relative_intensity": 3, "raman_active": false, "kinetic_energy": "O 81%", "motion": "bends PO₄ groups"}, {"frequency_cm-1": 398, "symmetry": "Ag", "relative_intensity": null, "raman_active": true, "kinetic_energy": "O 96%", "motion": "bends PO₄ groups"}, {"frequency_cm-1": 406, "symmetry": "Bu (⊥ b)", "relative_intensity": 10, "raman_active": false, "kinetic_energy": "O 80%", "motion": "stretches Fe–O"}, {"frequency_cm-1": 413, "symmetry": "Au (∥ b)", "relative_intensity": 0, "raman_active": false, "kinetic_energy": "O 97%", "motion": "bends PO₄ groups"}, {"frequency_cm-1": 424, "symmetry": "Bg", "relative_intensity": null, "raman_active": true, "kinetic_energy": "O 98%", "motion": "bends PO₄ groups"}, {"frequency_cm-1": 450, "symmetry": "Ag", "relative_intensity": null, "raman_active": true, "kinetic_energy": "O 96%", "motion": "bends PO₄ groups"}, {"frequency_cm-1": 456, "symmetry": "Au (∥ b)", "relative_intensity": 4, "raman_active": false, "kinetic_energy": "O 94%", "motion": "bends PO₄ groups"}, {"frequency_cm-1": 461, "symmetry": "Bg", "relative_intensity": null, "raman_active": true, "kinetic_energy": "O 97%", "motion": "bends PO₄ groups"}, {"frequency_cm-1": 466, "symmetry": "Ag", "relative_intensity": null, "raman_active": true, "kinetic_energy": "O 96%", "motion": "bends PO₄ groups"}, {"frequency_cm-1": 470, "symmetry": "Bu (⊥ b)", "relative_intensity": 2, "raman_active": false, "kinetic_energy": "O 93%", "motion": "bends PO₄ groups"}, {"frequency_cm-1": 472, "symmetry": "Au (∥ b)", "relative_intensity": 0, "raman_active": false, "kinetic_energy": "O 92%", "motion": "bends PO₄ groups"}, {"frequency_cm-1": 475, "symmetry": "Ag", "relative_intensity": null, "raman_active": true, "kinetic_energy": "O 96%", "motion": "bends PO₄ groups"}, {"frequency_cm-1": 507, "symmetry": "Au (∥ b)", "relative_intensity": 2, "raman_active": false, "kinetic_energy": "O 91%", "motion": "bends PO₄ groups"}, {"frequency_cm-1": 531, "symmetry": "Bu (⊥ b)", "relative_intensity": 7, "raman_active": false, "kinetic_energy": "O 67%, P 29%", "motion": "bends PO₄ groups"}, {"frequency_cm-1": 548, "symmetry": "Ag", "relative_intensity": null, "raman_active": true, "kinetic_energy": "O 65%, P 31%", "motion": "bends PO₄ groups"}, {"frequency_cm-1": 548, "symmetry": "Bg", "relative_intensity": null, "raman_active": true, "kinetic_energy": "O 65%, P 32%", "motion": "bends PO₄ groups"}, {"frequency_cm-1": 559, "symmetry": "Au (∥ b)", "relative_intensity": 1, "raman_active": false, "kinetic_energy": "O 71%, P 26%", "motion": "bends PO₄ groups"}, {"frequency_cm-1": 561, "symmetry": "Bg", "relative_intensity": null, "raman_active": true, "kinetic_energy": "O 76%, P 22%", "motion": "bends PO₄ groups"}, {"frequency_cm-1": 565, "symmetry": "Bu (⊥ b)", "relative_intensity": 14, "raman_active": false, "kinetic_energy": "O 71%, P 27%", "motion": "bends PO₄ groups"}, {"frequency_cm-1": 579, "symmetry": "Bu (⊥ b)", "relative_intensity": 10, "raman_active": false, "kinetic_energy": "O 72%, P 26%", "motion": "bends PO₄ groups"}, {"frequency_cm-1": 581, "symmetry": "Bg", "relative_intensity": null, "raman_active": true, "kinetic_energy": "O 75%, P 22%", "motion": "bends PO₄ groups"}, {"frequency_cm-1": 584, "symmetry": "Ag", "relative_intensity": null, "raman_active": true, "kinetic_energy": "O 74%, P 25%", "motion": "bends PO₄ groups"}, {"frequency_cm-1": 591, "symmetry": "Au (∥ b)", "relative_intensity": 3, "raman_active": false, "kinetic_energy": "O 76%, P 20%", "motion": "bends PO₄ groups"}, {"frequency_cm-1": 593, "symmetry": "Au (∥ b)", "relative_intensity": 12, "raman_active": false, "kinetic_energy": "O 63%, P 32%", "motion": "bends PO₄ groups"}, {"frequency_cm-1": 599, "symmetry": "Bu (⊥ b)", "relative_intensity": 0, "raman_active": false, "kinetic_energy": "O 83%, P 16%", "motion": "bends PO₄ groups"}, {"frequency_cm-1": 600, "symmetry": "Bg", "relative_intensity": null, "raman_active": true, "kinetic_energy": "O 70%, P 26%", "motion": "bends PO₄ groups"}, {"frequency_cm-1": 609, "symmetry": "Bg", "relative_intensity": null, "raman_active": true, "kinetic_energy": "O 77%, P 20%", "motion": "bends PO₄ groups"}, {"frequency_cm-1": 610, "symmetry": "Bu (⊥ b)", "relative_intensity": 0, "raman_active": false, "kinetic_energy": "O 68%, P 26%", "motion": "bends PO₄ groups"}, {"frequency_cm-1": 616, "symmetry": "Au (∥ b)", "relative_intensity": 0, "raman_active": false, "kinetic_energy": "O 78%, P 21%", "motion": "bends PO₄ groups"}, {"frequency_cm-1": 618, "symmetry": "Ag", "relative_intensity": null, "raman_active": true, "kinetic_energy": "O 70%, P 24%", "motion": "bends PO₄ groups"}, {"frequency_cm-1": 630, "symmetry": "Ag", "relative_intensity": null, "raman_active": true, "kinetic_energy": "O 78%, P 17%", "motion": "bends PO₄ groups"}, {"frequency_cm-1": 923, "symmetry": "Au (∥ b)", "relative_intensity": 11, "raman_active": false, "kinetic_energy": "O 65%, P 34%", "motion": "stretches P–O antisymmetrically"}, {"frequency_cm-1": 925, "symmetry": "Bu (⊥ b)", "relative_intensity": 100, "raman_active": false, "kinetic_energy": "O 63%, P 37%", "motion": "stretches P–O antisymmetrically"}, {"frequency_cm-1": 935, "symmetry": "Ag", "relative_intensity": null, "raman_active": true, "kinetic_energy": "O 73%, P 26%", "motion": "stretches P–O"}, {"frequency_cm-1": 945, "symmetry": "Bg", "relative_intensity": null, "raman_active": true, "kinetic_energy": "O 61%, P 38%", "motion": "stretches P–O antisymmetrically"}, {"frequency_cm-1": 947, "symmetry": "Au (∥ b)", "relative_intensity": 28, "raman_active": false, "kinetic_energy": "O 85%", "motion": "stretches P–O"}, {"frequency_cm-1": 947, "symmetry": "Bg", "relative_intensity": null, "raman_active": true, "kinetic_energy": "O 82%, P 18%", "motion": "stretches P–O"}, {"frequency_cm-1": 952, "symmetry": "Bu (⊥ b)", "relative_intensity": 43, "raman_active": false, "kinetic_energy": "O 74%, P 26%", "motion": "stretches P–O"}, {"frequency_cm-1": 958, "symmetry": "Ag", "relative_intensity": null, "raman_active": true, "kinetic_energy": "O 75%, P 24%", "motion": "stretches P–O"}, {"frequency_cm-1": 970, "symmetry": "Ag", "relative_intensity": null, "raman_active": true, "kinetic_energy": "O 89%", "motion": "stretches P–O"}, {"frequency_cm-1": 973, "symmetry": "Au (∥ b)", "relative_intensity": 2, "raman_active": false, "kinetic_energy": "O 89%", "motion": "stretches P–O"}, {"frequency_cm-1": 999, "symmetry": "Bu (⊥ b)", "relative_intensity": 52, "raman_active": false, "kinetic_energy": "O 60%, P 39%", "motion": "stretches P–O antisymmetrically"}, {"frequency_cm-1": 1001, "symmetry": "Bg", "relative_intensity": null, "raman_active": true, "kinetic_energy": "O 63%, P 37%", "motion": "stretches P–O antisymmetrically"}, {"frequency_cm-1": 1006, "symmetry": "Bg", "relative_intensity": null, "raman_active": true, "kinetic_energy": "O 68%, P 32%", "motion": "stretches P–O antisymmetrically"}, {"frequency_cm-1": 1009, "symmetry": "Bu (⊥ b)", "relative_intensity": 17, "raman_active": false, "kinetic_energy": "O 72%, P 28%", "motion": "stretches P–O antisymmetrically"}, {"frequency_cm-1": 1012, "symmetry": "Au (∥ b)", "relative_intensity": 81, "raman_active": false, "kinetic_energy": "O 74%, P 26%", "motion": "stretches P–O"}, {"frequency_cm-1": 1012, "symmetry": "Ag", "relative_intensity": null, "raman_active": true, "kinetic_energy": "O 67%, P 33%", "motion": "stretches P–O antisymmetrically"}, {"frequency_cm-1": 1036, "symmetry": "Ag", "relative_intensity": null, "raman_active": true, "kinetic_energy": "O 73%, P 27%", "motion": "stretches P–O"}, {"frequency_cm-1": 1048, "symmetry": "Bu (⊥ b)", "relative_intensity": 3, "raman_active": false, "kinetic_energy": "O 64%, P 36%", "motion": "stretches P–O antisymmetrically"}, {"frequency_cm-1": 1060, "symmetry": "Bg", "relative_intensity": null, "raman_active": true, "kinetic_energy": "O 58%, P 42%", "motion": "stretches P–O antisymmetrically"}, {"frequency_cm-1": 1093, "symmetry": "Bu (⊥ b)", "relative_intensity": 34, "raman_active": false, "kinetic_energy": "O 60%, P 40%", "motion": "stretches P–O antisymmetrically"}, {"frequency_cm-1": 1102, "symmetry": "Au (∥ b)", "relative_intensity": 30, "raman_active": false, "kinetic_energy": "O 65%, P 35%", "motion": "stretches P–O antisymmetrically"}, {"frequency_cm-1": 1117, "symmetry": "Au (∥ b)", "relative_intensity": 2, "raman_active": false, "kinetic_energy": "O 61%, P 39%", "motion": "stretches P–O antisymmetrically"}, {"frequency_cm-1": 1127, "symmetry": "Ag", "relative_intensity": null, "raman_active": true, "kinetic_energy": "O 60%, P 40%", "motion": "stretches P–O antisymmetrically"}, {"frequency_cm-1": 1147, "symmetry": "Bg", "relative_intensity": null, "raman_active": true, "kinetic_energy": "O 63%, P 36%", "motion": "stretches P–O antisymmetrically"}]}, "ground_state": {"method": "r²SCAN+U", "program": "dft", "energy_above_hull_meV_per_atom": 0, "magnetic_order": "antiferromagnetic"}, "notes_on_the_results": {"notes": ["The second strongest line, at 1012 cm⁻¹, is 81% as strong as the strongest, so a small error could make them change places.", "The Born charges, as means over directions and each element's atoms, are 1.13 for Na, 2.53 for Mn, 3.74 for Fe, 4.05 for P and −1.94 for O. A line's dipole needn't follow from the mean Born charges, since their principal values run from 2.95 to 4.99 for P and from −3.96 to −0.92 for O."]}, "run_times": {"this_property": ["r²SCAN+U finite-difference Γ-point phonons with their ground state (76 atoms, 18 k-points, spin-polarised): 2.4 h on 16 vCPUs (Intel Xeon).", "r²SCAN+U single point with Berry-phase polarisation, 115 runs (76 atoms, 48 k-points, spin-polarised): 64 s to 11 min each on 16 vCPUs, summing to 6.8 h.", "HSE06 single point (76 atoms, 6 k-points, spin-polarised): 2.5 min on 16 vCPUs (Intel Xeon).", "HSE06 DFPT permittivity and Born charges with their ground state (76 atoms, 6 k-points, further k-points of its own for the field's response, spin-polarised): 19 min on 32 vCPUs (Intel Xeon).", "Together these used 158 vCPU-hours."]}}